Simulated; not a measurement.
{"formula": "La3Ir", "space_group": "Pnma", "property": "vacancy", "of": {"defect": "La vacancy", "site": ["La", "8d", 0.1598, 0.0688, 0.6756], "charge": 0}, "method": {"name": "r²SCAN supercell, relaxed in a fixed cell", "program": "dft", "known_error": "In 25 pure metals the vacancy's energy was 0.3 eV from the measured one on average and up to 1.1 eV off; no alloy or metallic compound was checked, and of magnetic compounds only two oxides, whose O vacancies were 0.3 and 0.9 eV too high."}, "notes": ["It is in a ferromagnetic supercell of 48 atoms that repeats every 10.0 Å.", "In the compound the chemical potential of La is at most its element's, and wherever it is lower, the vacancy costs less by as much.", "An element's sites are numbered in the order in which the structure lists them.", "The values leave out spin–orbit coupling."], "caution": "The crystal's structure or ground state is in some doubt; see the notes after the results.", "structure": {"cell": {"a": 7.391, "b": 10.252, "c": 6.72}, "sites": [["La", "4c", 0.0483, 0.25, 0.1472], ["La", "8d", 0.1598, 0.0688, 0.6756], ["Ir", "4c", 0.3751, 0.25, 0.9345]], "relaxed_in": "r²SCAN", "starting_structure": "a calculated one from the Materials Project"}, "values": {"formation_energy_with_its_atom_put_in_its_element_eV": 1.98, "the_same_with_no_atom_moved_eV": 2.53, "element_as": "double hcp La (space group P6_3/mmc)", "change_of_net_moment_muB": -2.5}, "ground_state": {"method": "r²SCAN", "program": "dft", "energy_above_hull_meV_per_atom": 0, "magnetic_order": "ferromagnetic"}, "notes_on_the_results": {"notes": ["Of the sites that DFT relaxed, the cheapest is La2.", "Relaxing moves the nearest atoms: 2 Ir by 0.38 to 0.66 Å outwards. The distances that shorten by 0.4 Å or more, to under 3.6 Å, are 1 Ir–La from 3.66 to 3.06 Å and 1 Ir–La from 3.66 to 3.20 Å.", "One La lies 8.6 Å away, about as far as the supercell reaches, yet its bond to one Ir, which is 6.6 Å from the defect, goes from 2.90 to 3.05 Å. So the distortion may be that of the defect and its copies together, and a lone one's may differ. A learned potential (PET-OMat) gave DFT its first guesses, and found no other low minimum by pushing the atoms around this vacancy. From the undistorted crystal, DFT reached the same energy. Also relaxed: La1, 0.22 eV higher (its largest move is Ir's 0.32 Å). That comparison is only on the relaxation's coarser k-points.", "The remaining notes are on the crystal's structure and ground state.", "DFT often gives a metal weak moments that the real one lacks, so this one's may not be real."]}, "run_times": {"this_property": ["The learned potential PET-OMat, relaxations of a supercell with a vacancy (47 atoms, 2 defect positions): 41 s on 16 vCPUs (AMD EPYC).", "r²SCAN relaxation in a fixed cell, 5 runs (12 k-points, spin-polarised): from 4.5 min (47 atoms, 6 steps) to 19 min (47 atoms, 13 steps) on 16 vCPUs, summing to 51 min.", "r²SCAN single point, 4 runs (spin-polarised): from 50 s (16 atoms, 36 k-points) to 17 min (16 atoms, 270 k-points) on 16 vCPUs, summing to 24 min.", "r²SCAN single point (47 atoms, 90 k-points, spin-polarised): 26 min on 32 vCPUs (Intel Xeon).", "Together these used 34 vCPU-hours.", "Its runs, timed or not, include those on the perfect crystal, but not any shared ones behind its element's energy."]}}